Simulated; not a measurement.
{"formula": "V2PdN", "space_group": "R3m", "property": "optical response and colour of a metal", "method": {"name": "r²SCAN", "program": "dft", "known_error": "In our tests on 21 metals, its reflectance near 633 nm missed the measured one by 4 percentage points in the median, but by 19 to 28 in copper, TiN and AuAl₂, and in an earlier test by 38 in VN."}, "notes": ["The spectrum is that of independent particles, without local fields or spin–orbit coupling. The free electrons' damping isn't calculated, but taken as 0.1 eV. The transitions between bands are smeared by 0.1 eV, and their lifetimes, which would smooth peaks and dips, are left out.", "A reflectance is a flat surface's at normal incidence, and the colour is that of its mirror reflection in daylight. They and ε are means over polarisations. The film is free-standing and has that mean ε, and the sunlight is AM1.5G. The sphere is far smaller than the wavelength, and a value for a range is a mean over photon energy.", "The lowest plasmon is taken as the first energy at which ε₁ rises through zero with an ε₂ under 2, or under 5 if that zero is sharp. The strongest peak of energy loss can lie far higher. Over 8 eV ε₁ often grazes zero, so the plasmon can be many eV wide, and another zero could have counted. Its energy hasn't been tested against measurement."], "structure": {"cell": {"a": 2.863, "c": 19.437}, "sites": [["V", "3a", 0, 0, 0], ["V", "3a", 0, 0, 0.2217], ["Pd", "3a", 0, 0, 0.4436], ["N", "3a", 0, 0, 0.6106]], "relaxed_in": "r²SCAN", "starting_structure": "a calculated one from the Alexandria database"}, "values": {"unscreened_plasma_energy_of_free_electrons_eV": 3.81, "least_unscreened_plasma_energy_over_polarisations_eV": 3.01, "polarisation_of_plasmon_and_onset": "across c", "lowest_plasmon_eV": 11.93, "interband_onset_eV": null, "reflectance_percent": {"450 nm": 62, "550 nm": 64, "633 nm": 64, "650 nm": 64}, "permittivity_at_633_nm": {"ε1": -5.5, "ε2": 30}, "interband_ε2": {"0.5 eV": 101, "0.75 eV": 62, "1 eV": 44, "1.25 eV": 50, "1.5 eV": 40, "2 eV": 30, "3 eV": 14, "5 eV": 8.0}, "plasmonic_quality_−ε1/ε2_at_633_nm": 0.18, "colour_CIELAB": {"L*": 84, "a*": 0, "b*": 2, "C*": 2}, "sunlight_absorbed_by_an_opaque_piece_percent": 35, "daylight_through_a_10_nm_film_percent": 15, "width_of_hyperbolic_range_eV": 0.0, "absorption_of_a_small_sphere_in_water_um2_per_um3": {"400 to 700 nm": 12, "700 to 1350 nm": 3.3}, "mean_interband_ε2_from_800_to_2500_nm": 55}, "ground_state": {"method": "r²SCAN", "program": "dft", "energy_above_hull_meV_per_atom": 77, "magnetic_order": "none"}, "notes_on_the_results": {"notes": ["The free electrons' plasma energy is 3.81 eV (4.1 across c and 3.0 along c). The plasmon is given for light polarised across c, where the crystal conducts best. That polarisation's ε₁ first rises through zero at 0.62 eV, but with an ε₂ of 65 that is too damped to count as a plasmon. The lowest zero that is sharp, or has little loss, is the plasmon at 11.93 eV. By axis, the lowest plasmons are: none under 8 eV (a zero at 0.62 eV is too damped) across c and 6.23 eV (a zero at 0.17 eV is too damped) along c.", "Up to 8 eV, the mean ε₂ of the transitions between bands has local peaks of 13 at 4.1 eV and 6.1 at 6.4 eV. For light polarised across c, the ε₂ of the transitions between bands is already over 1 at 0.3 eV, the lowest energy that is looked at, so no onset is given. A clear window, in which it stays under 1 just above the plasmon, is looked for only where the plasmon lies under 5 eV.", "Between 0.5 and 5 eV, a small sphere of it in water absorbs with its most prominent peak at 3.53 eV, where its cross-section for each volume is 38 μm² per μm³ and ε is −3.0 + 8.5i for the polarisation that absorbs most. By 5 eV that cross-section has risen further, to 67. The sphere's plasmon needs ε₁ near −3.5 and a small ε₂.", "From 0.62 eV to 1.35 eV, ε₁ is negative for one polarisation and positive for another, and that is the widest of several such stretches. But to count as hyperbolic it has to be larger in size than ε₂ in both, and no such range is 0.05 eV wide. Within that stretch it comes nearest at 1.01 eV, where ε is 10 + 47i across c and −9.6 + 44i along c."]}, "run_times": {"this_property": ["r²SCAN single point with independent-particle optics (4 atoms, 1,350 k-points, 57 bands, k·p interpolation between the k-points): 76 s on 4 vCPUs (Intel Xeon)."]}}